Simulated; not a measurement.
{"formula": "BaMg6Ag2", "space_group": "P4/mmm", "property": "plasma frequency and Fermi velocity", "method": {"name": "r²SCAN", "program": "The DFT code and BoltzTraP2 26.3.1", "known_error": "In our tests on 28 metals, its plasma frequencies missed the measured ones by 13% in the median and were mostly too high, most of all in the magnets Fe and FeSn, at 1.7 and 2.6 times the measured."}, "notes": ["BoltzTraP2 interpolated the bands from 1470 irreducible k-points. The sums over the Fermi surface are at 300 K, without spin–orbit coupling. The plasma frequency is Drude's, unscreened. All electrons are taken to have one mean free path λ, which isn't calculated. Correlations that make electrons heavier are left out."], "structure": {"cell": {"a": 4.616, "c": 10.511}, "sites": [["Ba", "1a", 0, 0, 0], ["Mg", "1b", 0, 0, 0.5], ["Mg", "1d", 0.5, 0.5, 0.5], ["Mg", "4i", 0, 0.5, 0.2947], ["Ag", "2h", 0.5, 0.5, 0.1379]], "relaxed_in": "r²SCAN", "starting_structure": "a calculated one from the Alexandria database"}, "values": {"plasma_frequency_eV": 5.82, "rms_fermi_velocity_1e5_m_per_s": 8.22, "resistivity_times_mean_free_path_1e-16_ohm_m2": 12.8, "lowest_plasma_frequency_eV": 4.59, "highest_plasma_frequency_eV": 6.35, "resistivity_times_mean_free_path_along_best_axis_1e-16_ohm_m2": 10.7, "resistivity_times_mean_free_path_along_worst_axis_1e-16_ohm_m2": 21.0}, "ground_state": {"method": "r²SCAN", "program": "dft", "energy_above_hull_meV_per_atom": 46, "magnetic_order": "none"}, "notes_on_the_results": {"notes": ["The plasma frequency is 6.35 eV in the ab plane and 4.59 along c, with a root mean square of 5.82. On their own k-mesh, these sums have 0.48 states per eV and atom at the Fermi level.", "The resistivity times λ is 10.7 × 10⁻¹⁶ Ω m² in the ab plane and 21.0 along c, with a harmonic mean of 12.8."]}, "run_times": {"this_property": ["r²SCAN single point with band energies (9 atoms, 196 k-points, bands at 40 k-points): 15 s on 4 vCPUs (AMD EPYC).", "r²SCAN single point with band energies, 8 runs (9 atoms, 196 k-points): from 8 s (bands at 228 k-points) to 29 s (bands at 1,470 k-points) on 16 vCPUs (AMD EPYC), summing to 1.9 min.", "BoltzTraP2, band interpolation and Boltzmann transport, 5 runs (9 atoms, 8 bands): from 8 s (40 irreducible k-points) to 26 s (1,470 irreducible k-points) on 4 vCPUs (AMD EPYC), summing to 73 s.", "Together these used 36 vCPU-minutes."]}}